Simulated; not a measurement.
{"formula": "Mn2Sb2O7", "space_group": "Fd-3m", "property": "phonon spectrum", "method": {"name": "harmonic phonons by finite displacements in r²SCAN+U", "program": "The DFT code for the forces and phonopy 4.13 for the interpolation, with our own scripts for the force constants and sums", "known_error": "In our tests of r²SCAN on magnetic insulators, mostly with a U, the highest optical frequency at Γ, without any longitudinal shift, was typically 1% from the measured one and at worst 35% (17 crystals), and the entropy, which lacks the spins' part, up to 22% too low (4)."}, "notes": ["The force constants are from frozen waves at 4 distinct wavevectors, on a superlattice that is at least 14 Å across.", "Its magnetic state has less symmetry than its space group, as has any distortion that comes with it, which can split modes, and where it makes two kinds of one named point, the softer is listed.", "The LO–TO splitting is from Born charges and ε∞ found by perturbation theory with PBEsol+U, on the crystal as relaxed in PBEsol+U, with a U of 3.9 eV on Mn, so the longitudinal modes and the highest frequency are less sure than the rest.", "The sums over the modes are given whether or not the crystal survives to each temperature, and leave out anharmonicity, thermal expansion and the spins' part.", "An instability between the calculated wavevectors could be missed, as could a weak one to a uniform strain.", "The Debye temperature is that of a Debye spectrum with the same mean frequency, and can lie far from the usual one, which rests on the sound waves.", "The dispersion's lines are in the reciprocal axes of the conventional cell, and run from Γ up to the wave that doubles the primitive cell. A point with * is interpolated, which is least sure for the lowest branches, and can make a real mode imaginary. At ζ = 0 the longitudinal modes have their shift for that direction. The moments make some equivalent directions unlike. Each line is only one of those, and its indices don't say which.", "The values leave out spin–orbit coupling.", "The remaining notes are on the crystal's structure and ground state.", "A real form can lie above another if it is made at high pressure or temperature. DFT can also misrank two forms, as r²SCAN puts rutile above anatase, and hcp Co above bcc.", "In our tests on oxides of divalent Mn or Ni, the gap in r²SCAN with a U was mostly too narrow, by up to 1.8 eV.", "r²SCAN+U can choose the wrong magnetic order, or give one to a crystal that really has none."], "caution": "The crystal's structure or ground state is in some doubt; see the notes after the results.", "structure": {"origin_choice": 2, "cell": {"a": 10.164}, "sites": [["Mn", "16c", 0, 0, 0], ["Sb", "16d", 0.5, 0.5, 0.5], ["O", "8a", 0.125, 0.125, 0.125], ["O", "48f", 0.4235, 0.125, 0.125]], "relaxed_in": "r²SCAN+U (U = 1.7 eV on Mn)", "starting_structure": "a calculated one from the Materials Project"}, "values": {"has_imaginary_modes": false, "highest_frequency_cm-1": 880, "optical_frequencies_at_gamma_cm-1": [75, 76, 76, 87, 88, 88, 121, 121, 133, 136, 136, 156, 156, 156, 176, 176, 188, 188, 188, 219, 219, 219, 252, 273, 273, 273, 281, 281, 281, 301, 303, 303, 307, 310, 310, 328, 328, 328, 349, 358, 358, 458, 458, 458, 471, 472, 472, 474, 483, 483, 503, 654, 654, 654, 734, 734, 734, 804, 804, 804, 860, 860, 860], "frequencies_at_zone_boundary_cm-1": {"X": [44, 45, 78, 78, 93, 93, 95, 95, 123, 131, 136, 136, 147, 148, 166, 166, 170, 170, 181, 181, 196, 196, 198, 198, 231, 231, 242, 242, 276, 277, 287, 287, 298, 305, 314, 315, 320, 322, 333, 333, 339, 340, 426, 426, 427, 427, 428, 428, 477, 479, 485, 485, 524, 524, 672, 672, 703, 703, 745, 745, 787, 787, 844, 844, 878, 878], "L": [76, 77, 78, 88, 88, 93, 93, 110, 110, 113, 118, 128, 129, 151, 151, 154, 158, 158, 178, 185, 185, 209, 214, 214, 222, 236, 274, 274, 274, 275, 277, 285, 295, 299, 302, 311, 311, 324, 325, 326, 344, 357, 421, 421, 422, 422, 444, 445, 468, 480, 495, 496, 497, 528, 654, 695, 695, 724, 724, 775, 775, 799, 804, 869, 869, 878]}, "dispersion_cm-1": {"(ζ, 0, 0)": {"ζ = 0": [0, 0, 0, 75, 76, 76, 87, 88, 109, 121, 121, 133, 136, 138, 156, 156, 156, 176, 176, 188, 188, 188, 219, 219, 252, 256, 273, 273, 273, 281, 281, 281, 301, 303, 307, 309, 310, 328, 328, 328, 349, 358, 358, 365, 458, 458, 471, 472, 472, 474, 483, 483, 503, 511, 654, 654, 654, 734, 734, 804, 804, 804, 806, 859, 859, 859], "ζ = 1/2*": [55, 55, 80, 80, 84, 95, 95, 107, 108, 122, 124, 125, 133, 134, 135, 156, 162, 167, 178, 188, 188, 208, 209, 214, 235, 246, 252, 268, 277, 277, 287, 296, 296, 300, 303, 312, 313, 318, 332, 335, 335, 352, 383, 402, 439, 440, 448, 465, 477, 477, 478, 496, 507, 521, 660, 660, 686, 723, 723, 789, 794, 794, 820, 857, 870, 870], "ζ = 1": [45, 45, 77, 78, 93, 93, 94, 95, 123, 127, 136, 136, 147, 148, 166, 166, 170, 170, 181, 181, 196, 197, 198, 198, 231, 231, 242, 243, 276, 276, 287, 287, 297, 301, 314, 315, 320, 321, 332, 336, 339, 339, 425, 426, 427, 427, 428, 429, 477, 478, 485, 485, 524, 524, 672, 672, 703, 703, 745, 745, 787, 787, 844, 844, 878, 878]}, "(ζ, ζ, 0)": {"ζ = 0": [0, 0, 0, 75, 76, 76, 87, 88, 109, 121, 121, 133, 136, 138, 156, 156, 156, 176, 176, 188, 188, 188, 219, 219, 252, 256, 273, 273, 273, 281, 281, 281, 301, 303, 307, 309, 310, 328, 328, 328, 349, 358, 358, 365, 458, 458, 471, 472, 472, 474, 483, 483, 503, 511, 654, 654, 654, 734, 734, 804, 804, 804, 806, 859, 859, 859], "ζ = 1/2*": [75, 78, 80, 81, 94, 96, 102, 111, 117, 120, 122, 124, 126, 129, 134, 159, 164, 173, 175, 179, 182, 210, 214, 215, 223, 244, 258, 264, 274, 278, 288, 291, 294, 302, 304, 307, 309, 324, 329, 331, 340, 351, 408, 412, 433, 436, 444, 447, 460, 479, 494, 496, 504, 526, 663, 671, 694, 728, 738, 753, 779, 797, 822, 863, 869, 878], "ζ = 1": [44, 45, 78, 78, 93, 93, 95, 95, 123, 131, 136, 136, 147, 148, 166, 166, 170, 170, 181, 181, 196, 196, 198, 198, 231, 231, 242, 242, 276, 277, 287, 287, 298, 305, 314, 315, 320, 322, 333, 333, 339, 340, 426, 426, 427, 427, 428, 428, 477, 479, 485, 485, 524, 524, 672, 672, 703, 703, 745, 745, 787, 787, 844, 844, 878, 878]}, "(ζ, ζ, ζ)": {"ζ = 0": [0, 0, 0, 75, 76, 76, 87, 88, 109, 121, 121, 133, 136, 137, 156, 156, 156, 176, 176, 188, 188, 188, 219, 219, 252, 256, 273, 273, 273, 281, 281, 281, 302, 303, 307, 309, 310, 328, 328, 328, 349, 358, 358, 364, 458, 458, 471, 472, 472, 474, 483, 483, 503, 511, 654, 654, 654, 734, 734, 804, 804, 804, 806, 859, 859, 859], "ζ = 1/4*": [53, 53, 76, 83, 83, 91, 93, 93, 115, 115, 129, 131, 131, 133, 145, 145, 148, 174, 175, 188, 188, 202, 216, 216, 239, 249, 270, 270, 275, 282, 284, 284, 298, 299, 305, 310, 311, 318, 319, 334, 340, 362, 388, 388, 446, 447, 457, 457, 469, 477, 492, 492, 498, 521, 654, 670, 670, 732, 732, 790, 790, 802, 804, 865, 865, 870], "ζ = 1/2": [76, 77, 78, 88, 88, 93, 93, 110, 110, 113, 118, 128, 129, 151, 151, 154, 158, 158, 178, 185, 185, 209, 214, 214, 222, 236, 274, 274, 274, 275, 277, 285, 295, 299, 302, 311, 311, 324, 325, 326, 344, 357, 421, 421, 422, 422, 444, 445, 468, 480, 495, 496, 497, 528, 654, 695, 695, 724, 724, 775, 775, 799, 804, 869, 869, 878]}}, "density_of_states": {"bin_width_cm-1": 50, "percent_of_modes": [0, 10, 12, 10, 8, 10, 13, 1, 8, 7, 3, 0, 0, 4, 3, 4, 2, 4]}, "mean_frequency_cm-1": 354, "mean_frequency_by_element_cm-1": {"Mn": 133, "Sb": 255, "O": 445}, "debye_temperature_of_the_mean_frequency_K": 679, "widest_gap_cm-1": 126, "branch_groups": [{"branches": 54, "range_cm-1": [0, 528], "kinetic_energy_percent": {"O": 56, "Mn": 22, "Sb": 21}}, {"branches": 12, "range_cm-1": [654, 880], "kinetic_energy_percent": {"O": 96}}], "zero_point_energy_meV_per_atom": 65.8, "vibrational_free_energy_meV_per_atom": {"50 K": 66, "100 K": 64, "200 K": 54, "298 K": 36, "600 K": -55, "1000 K": -231}, "vibrational_entropy_J_per_K_mol_atoms": {"50 K": 1.5, "100 K": 5.6, "200 K": 14.0, "298 K": 21.0, "600 K": 35.9, "1000 K": 48.0}, "isochoric_heat_capacity_J_per_K_mol_atoms": {"50 K": 3.5, "100 K": 8.8, "200 K": 15.6, "298 K": 19.1, "600 K": 23.0, "1000 K": 24.2}, "isochoric_specific_heat_at_298_K_J_per_g_K": 0.452, "mean_on_site_force_constant_N_per_m": {"Mn": 72, "Sb": 643, "O": 236}, "rms_displacement_along_one_axis_at_298_K_Å": {"Mn": 0.109, "Sb": 0.052, "O": 0.087}, "rms_displacement_along_one_axis_at_0_K_Å": {"Mn": 0.052, "Sb": 0.028, "O": 0.057}}, "ground_state": {"method": "r²SCAN+U", "program": "dft", "energy_above_hull_meV_per_atom": 33, "magnetic_order": "antiferromagnetic"}, "notes_on_the_results": {"notes": ["The optical frequencies at Γ are without the shift of the longitudinal modes, which takes none above the highest.", "The zone's boundary is listed only where a wave doubles the cell. The softest mode there has 56% of its kinetic energy on O and 38% on Sb. O moves furthest.", "The forces are those of its calculated antiferromagnetic order at 0 K.", "The remaining notes are on the crystal's structure and ground state.", "Another structure of this formula, a measured one (COD 8104321) in space group P3_121, lies 12 meV per atom below the crystal."]}, "run_times": {"this_property": ["r²SCAN+U single point, 82 runs (spin-polarised): from 44 s (44 atoms, 108 k-points) to 4.2 min (88 atoms, 54 k-points) on 16 vCPUs, summing to 2.8 h.", "PBEsol+U single point (44 atoms, 36 k-points, spin-polarised): 59 s on 4 vCPUs (AMD EPYC).", "PBEsol+U single point, 2 runs (44 atoms, spin-polarised): 19 s (72 k-points) and 28 s (128 k-points) on 16 vCPUs (AMD EPYC).", "PBEsol+U relaxation (44 atoms, 36 k-points, spin-polarised, 5 steps): 33 s on 16 vCPUs (AMD EPYC).", "PBEsol+U single point with band energies, 2 runs (44 atoms, 72 k-points, spin-polarised): 24 s (bands at 8 k-points) and 69 s (bands at 48 k-points) on 16 vCPUs (AMD EPYC).", "PBEsol+U DFPT permittivity and Born charges with their ground state (44 atoms, 72 k-points, 250-point k-mesh for the density and further k-points of its own for the field's response, spin-polarised): 5.7 min on 32 vCPUs (Intel Xeon).", "phonopy, phonon spectrum and thermal properties from given force constants (22 atoms): 8 s on 4 vCPUs (AMD EPYC).", "phonopy, phonon density of states from given force constants (22 atoms): 5 s on 4 vCPUs (AMD EPYC).", "phonopy, phonon dispersion from given force constants (22 atoms): 2 s on 4 vCPUs (AMD EPYC).", "Together these used 49 vCPU-hours."]}}